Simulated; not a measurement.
{"formula": "SmIr2Ge2", "space_group": "P4/nmm", "property": "Mössbauer parameters", "of": {"nucleus": "193Ir"}, "method": {"name": "r²SCAN", "program": "our DFT code", "known_error": "These runs use's own PAW data, which differ from the ground state's."}, "notes": ["Spin–orbit coupling is left out, which can move the gradients at and beside Ir. In our tests it moved some heavy elements' by next to nothing, and Bi's in Bi₂Se₃ by over half.", "The remaining notes are on the crystal's structure and ground state.", "Sm is calculated as trivalent, with its 4f electrons held in the core, so their moment and levels are left out. Its PAW file is pslibrary's, regenerated with an added f projector that was set by agreement with VASP.", "The ground state's values with spin–orbit coupling are our DFT code's without it, plus the changes that VASP finds in r²SCAN, since our DFT code can't add it with our PAW files that hold 4f electrons in the core."], "values": {"sites": {"Ir1": {"isomer_shift_mm_per_s": -0.52, "quadrupole_splitting_mm_per_s": 1.24, "Vzz_1e21_V_per_m2": 8.06, "asymmetry": 0, "Vzz_axis": "along c"}, "Ir2": {"isomer_shift_mm_per_s": 0.81, "quadrupole_splitting_mm_per_s": -0.57, "Vzz_1e21_V_per_m2": -3.69, "asymmetry": 0, "Vzz_axis": "along c (towards a neighbouring Ge)"}}, "mean_isomer_shift_mm_per_s": 0.14}, "structure": {"origin_choice": 2, "cell": {"a": 4.233, "c": 10.055}, "sites": [["Sm", "2c", 0.25, 0.25, 0.2545], ["Ir", "2a", 0.75, 0.25, 0], ["Ir", "2c", 0.25, 0.25, 0.6277], ["Ge", "2b", 0.75, 0.25, 0.5], ["Ge", "2c", 0.25, 0.25, 0.8686]], "relaxed_in": "r²SCAN", "starting_structure": "a calculated one from the Materials Project"}, "ground_state": {"method": "r²SCAN", "program": "our DFT code", "energy_above_hull_meV_per_atom": 0, "magnetic_order_without_4f_moments": "none"}, "notes_on_the_results": {"notes": ["The parameters are for atoms at rest. Velocities are for the γ ray of 73 keV. The splitting has the sign of eQVzz, for the ground level's tabulated quadrupole moment Q of +751 mb (Stone, IAEA, INDC(NDS)-0833, 2021). A site's number counts its element's sites in the structure's order.", "By Löwdin's projections in our DFT code, Ir1's d orbitals hold 8.10 electrons, and dxy + dx²−y² − (dxz + dyz)/2 − dz² is −0.20, with z along the axis of Vzz; Ir2's d orbitals hold 8.14 electrons, and dxy + dx²−y² − (dxz + dyz)/2 − dz² is −0.05, with z along the axis of Vzz. These counts move charge from anions to cations, so they compare only between sites with like neighbours, and to about 0.03 electron. A positive imbalance makes Vzz more positive, but uneven p orbitals, which aren't counted, often outweigh it.", "The isomer shift is against Ir metal, from the density at the nucleus by a straight line that is fitted to the measured shifts of 7 sites. So few sites make the known error itself unsure, and five of them are complex ions, which we calculated in salts of our own choice. Any hyperfine field from the 4f moments of Sm is left out."]}, "run_times": {"this_property": ["Our DFT code, r²SCAN single point with electric field gradients (10 atoms, 2,250 k-points): 2.6 min on 4 vCPUs (Intel Xeon).", "Our DFT code, r²SCAN single point with electric field gradients on a coarser k-mesh as a check (10 atoms, 1,024 k-points): 56 s on 4 vCPUs (Intel Xeon).", "Our DFT code, r²SCAN single point (10 atoms, 486 k-points): 31 s on 4 vCPUs (AMD EPYC).", "Together these used 16 vCPU-minutes."]}}